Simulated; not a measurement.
{"material": "Re(0001) on TaN-ended TaN(10−11) (tungsten carbide structure)", "family": "metal films on conducting carbides and nitrides", "design": {"metal": "Re(0001)", "substrate": "theta-TaN(10-11):TaN"}, "interface": "Re(0001) on TaN-ended TaN(10−11) (tungsten carbide structure)", "metal_structure": "hcp", "model": "A clean film on a clean face, at 0 K. It is strained to a common cell with at least six of its atoms to a layer, and never to a smaller one or a multiple of that, even where the two lattices match, so it usually meets the face at many different sites. The work of adhesion is the work to part them, or twice the metal's surface energy if that is less. The contact angle follows from it by the Young–Dupré equation.", "method": "r²SCAN+rVV10 with PAW at 450 eV, in the DFT code. The learned potential PET-MAD searched for the face's reconstruction and the film's placing, and DFT relaxed the lowest that it found, with the ceramic's lower half held and the film's outer layers rigid. There is no dipole correction. Each material's crystal and surface energy, and an insulator's band edges, were calculated once beforehand, and aren't among this design's timed runs.", "check_against_measurements": {"summary": "The work of adhesion was compared with published wetting, mostly read at second hand (Samsonov 1980, Xiao 1996, Nicholas 1998, Frage 2002, and others). Nearly all is of liquid drops, whose works were divided by 0.78, the median ratio of the liquids' measured tensions to the calculated surface energies. Only six pairs on these crystals were scored, too few for a verdict. Changes between Ag, Cu, Co and Ni on TiN were 0.89 J/m² off, against 1.68 for predicting none. The one change of substrate was 2.7 J/m² off, against a single doubtful angle for Co on ZrN, so the least change is supported only for a change of metal. On TiN and TiC, Ag, Cu, Co and Sn came out 0.5 to 1.2 J/m² too high. Pairs that reacted in the laboratory or were disputed were left out, though some are allowed here, such as Co on TiC. The angle was not scored, and the height is unchecked. Those six are all on the rock salt structure. Two that were found later, Cu on Mo₂C and Ag on Ti₂SnC, were missed by 0.1 and 0.2 J/m². The second was calculated to wet fully, so its value is just twice silver's surface energy. The other structures are unchecked, as are films of Sb, Bi and compounds.", "properties": {"work of adhesion": {"bar": "missed, with an error in a change of 1.30 J/m² where at most 0.45 was allowed, on 4 independent changes where 8 were needed", "least_change_taken_as_resolved": "1.5 J/m²"}}}, "warnings": ["This face's ending names its highest atoms, or an ionic crystal's highest cation, which needn't make up its whole outer plane."], "work_of_adhesion_J_per_m2": 4.15, "work_to_part_J_per_m2": 4.15, "work_to_part_before_sides_relax_J_per_m2": 5.13, "work_to_part_by_PET_MAD_J_per_m2": 3.69, "given_back_as_sides_relax_J_per_m2": {"film": 0.76, "ceramic": 0.22}, "contact_angle_degrees": 73, "metal_surface_energy_J_per_m2": 3.21, "ceramic_surface_energy_mean_of_both_faces_J_per_m2": 3.71, "first_layer_above_highest_ceramic_atom_angstrom": 2.04, "first_layer_to_nearest_ceramic_atom": {"Re–N": {"least_angstrom": 2.03, "mean_angstrom": 2.5, "film_atoms": 14, "film_atoms_near_the_least": 6, "near_means_within_angstrom": 0.35}, "Re–Ta": {"least_angstrom": 2.63, "mean_angstrom": 2.76, "film_atoms": 14, "film_atoms_near_the_least": 13, "near_means_within_angstrom": 0.35}}, "in_the_top_angstrom_of_a_cell_of_the_bare_face": "1 N and 1 Ta", "area_angstrom2": 90.0, "film_principal_strains": [0.0139, -0.034], "angle_as_laid_between_film_shortest_in_plane_bond_and_face_shortest_repeat_degrees": 23.6, "k_mesh": [3, 3, 1], "crystals": ["TaN is indexed in P-6m2, with a = 2.930 Å, c = 2.880 Å, as DFT relaxed it. It started from the Crystallography Open Database's entry 1538016, which PET-MAD relaxed first."], "structure_relaxed_by_PET_MAD": {"cell_angstrom": [[5.083, 8.212, 0.0], [-9.261, 2.737, 0.0], [0.0, 0.0, 27.688]], "elements": ["N", "N", "N", "N", "N", "N", "N", "N", "Ta", "Ta", "Ta", "Ta", "Ta", "Ta", "Ta", "Ta", "N", "N", "N", "N", "N", "N", "N", "N", "Ta", "Ta", "Ta", "Ta", "Ta", "Ta", "Ta", "Ta", "N", "N", "N", "N", "N", "N", "N", "N", "Ta", "Ta", "Ta", "Ta", "Ta", "Ta", "Ta", "Ta", "N", "N", "N", "N", "N", "N", "N", "N", "Ta", "Ta", "Ta", "Ta", "Ta", "Ta", "Ta", "Ta", "N", "N", "N", "N", "N", "N", "N", "N", "Ta", "Ta", "Ta", "Ta", "Ta", "Ta", "Ta", "Ta", "Re", "Re", "Re", "Re", "Re", "Re", "Re", "Re", "Re", "Re", "Re", "Re", "Re", "Re", "Re", "Re", "Re", "Re", "Re", "Re", "Re", "Re", "Re", "Re", "Re", "Re", "Re", "Re", "Re", "Re", "Re", "Re", "Re", "Re", "Re", "Re", "Re", "Re", "Re", "Re", "Re", "Re", "Re", "Re", "Re", "Re", "Re", "Re", "Re", "Re", "Re", "Re", "Re", "Re", "Re", "Re"], "positions_angstrom": [[-5.181, 5.88, 13.248], [-1.08, 5.771, 13.35], [-8.272, 3.105, 13.27], [-4.107, 3.157, 13.288], [-0.022, 3.173, 13.313], [-2.077, 8.616, 13.241], [2.015, 8.579, 13.37], [2.991, 5.943, 13.406], [-3.088, 6.698, 13.171], [1.02, 6.656, 13.141], [-6.117, 3.964, 13.144], [-2.037, 3.905, 13.052], [2.083, 3.934, 13.143], [-0.015, 9.428, 13.146], [-0.944, 1.186, 13.105], [-4.081, 9.418, 13.12], [-4.101, 7.861, 11.506], [0.022, 7.84, 11.51], [-7.174, 5.114, 11.497], [-3.05, 5.123, 11.485], [1.056, 5.106, 11.498], [-6.105, 2.388, 11.502], [-1.995, 2.35, 11.484], [4.101, 7.829, 11.482], [-5.092, 5.902, 11.184], [-0.986, 5.895, 11.2], [-8.156, 3.159, 11.192], [-4.051, 3.161, 11.185], [0.072, 3.168, 11.181], [-2.012, 8.634, 11.18], [2.079, 8.632, 11.203], [3.112, 5.901, 11.221], [-6.097, 7.087, 9.603], [-1.988, 7.08, 9.598], [0.103, 1.603, 9.593], [-5.055, 4.345, 9.594], [-0.946, 4.345, 9.596], [-3.03, 9.818, 9.597], [-4.011, 1.601, 9.597], [2.117, 7.078, 9.606], [-4.038, 7.867, 9.279], [0.07, 7.867, 9.279], [-7.102, 5.13, 9.279], [-2.993, 5.13, 9.279], [1.115, 5.13, 9.279], [-6.057, 2.392, 9.279], [-1.948, 2.392, 9.279], [4.179, 7.867, 9.279], [-3.987, 6.318, 7.664], [0.121, 6.318, 7.664], [-7.051, 3.58, 7.664], [-2.942, 3.58, 7.664], [1.166, 3.58, 7.664], [-0.923, 9.055, 7.664], [-1.898, 0.843, 7.664], [-5.032, 9.055, 7.664], [-6.052, 7.097, 7.373], [-1.943, 7.097, 7.373], [0.146, 1.623, 7.373], [-5.007, 4.36, 7.373], [-0.899, 4.36, 7.373], [-2.988, 9.835, 7.373], [-3.962, 1.623, 7.373], [2.165, 7.097, 7.373], [-5.966, 5.562, 5.837], [-1.858, 5.562, 5.837], [-9.03, 2.825, 5.837], [-4.921, 2.825, 5.837], [-0.813, 2.825, 5.837], [-2.902, 8.299, 5.837], [1.206, 8.299, 5.837], [2.251, 5.562, 5.837], [-3.967, 6.325, 5.5], [0.141, 6.325, 5.5], [-7.031, 3.588, 5.5], [-2.922, 3.588, 5.5], [1.186, 3.588, 5.5], [-0.903, 9.062, 5.5], [-1.878, 0.85, 5.5], [-5.012, 9.062, 5.5], [-8.056, 12.155, 15.584], [-7.505, 14.69, 15.357], [-6.566, 17.159, 15.676], [-6.226, 10.296, 15.02], [-5.465, 12.961, 15.637], [-4.511, 15.43, 15.061], [-9.05, 9.743, 15.668], [-3.522, 10.966, 15.403], [-2.704, 13.413, 15.518], [-1.898, 16.067, 15.573], [-10.974, 11.519, 15.291], [-0.855, 11.284, 15.643], [-0.063, 14.003, 15.337], [-4.341, 8.274, 15.603], [-7.725, 10.668, 17.716], [-7.011, 13.25, 17.727], [-6.149, 15.718, 17.721], [-5.83, 8.777, 17.751], [-5.062, 11.276, 17.623], [-4.224, 13.843, 17.725], [-3.484, 16.333, 17.7], [-3.118, 9.344, 17.622], [-2.36, 11.876, 17.705], [-1.53, 14.42, 17.638], [-10.518, 10.12, 17.769], [-9.67, 12.604, 17.726], [-8.896, 15.202, 17.661], [1.148, 14.98, 17.714], [-8.15, 12.196, 19.963], [-7.359, 14.738, 19.963], [-6.568, 17.28, 19.963], [-6.23, 10.241, 19.963], [-5.439, 12.783, 19.963], [-4.648, 15.325, 19.963], [-8.94, 9.655, 19.963], [-3.519, 10.828, 19.963], [-2.728, 13.37, 19.963], [-1.938, 15.911, 19.963], [-10.86, 11.61, 19.963], [-0.808, 11.414, 19.963], [-0.018, 13.956, 19.963], [-4.309, 8.286, 19.963], [-7.773, 10.698, 22.188], [-6.982, 13.239, 22.188], [-6.192, 15.781, 22.188], [-5.853, 8.742, 22.188], [-5.062, 11.284, 22.188], [-4.272, 13.826, 22.188], [-3.481, 16.368, 22.188], [-3.142, 9.329, 22.188], [-2.352, 11.871, 22.188], [-1.561, 14.412, 22.188], [-10.484, 10.111, 22.188], [-9.693, 12.653, 22.188], [-8.902, 15.194, 22.188], [1.15, 14.999, 22.188]]}, "structure_relaxed_by_DFT": {"cell_angstrom": [[5.083, 8.212, 0.0], [-9.261, 2.737, 0.0], [0.0, 0.0, 27.688]], "elements": ["N", "N", "N", "N", "N", "N", "N", "N", "Ta", "Ta", "Ta", "Ta", "Ta", "Ta", "Ta", "Ta", "N", "N", "N", "N", "N", "N", "N", "N", "Ta", "Ta", "Ta", "Ta", "Ta", "Ta", "Ta", "Ta", "N", "N", "N", "N", "N", "N", "N", "N", "Ta", "Ta", "Ta", "Ta", "Ta", "Ta", "Ta", "Ta", "N", "N", "N", "N", "N", "N", "N", "N", "Ta", "Ta", "Ta", "Ta", "Ta", "Ta", "Ta", "Ta", "N", "N", "N", "N", "N", "N", "N", "N", "Ta", "Ta", "Ta", "Ta", "Ta", "Ta", "Ta", "Ta", "Re", "Re", "Re", "Re", "Re", "Re", "Re", "Re", "Re", "Re", "Re", "Re", "Re", "Re", "Re", "Re", "Re", "Re", "Re", "Re", "Re", "Re", "Re", "Re", "Re", "Re", "Re", "Re", "Re", "Re", "Re", "Re", "Re", "Re", "Re", "Re", "Re", "Re", "Re", "Re", "Re", "Re", "Re", "Re", "Re", "Re", "Re", "Re", "Re", "Re", "Re", "Re", "Re", "Re", "Re", "Re"], "positions_angstrom": [[-5.204, 5.877, 13.261], [-1.093, 5.766, 13.351], [-8.291, 3.085, 13.289], [-4.119, 3.171, 13.264], [-0.023, 3.155, 13.311], [-2.105, 8.613, 13.24], [1.999, 8.561, 13.353], [2.983, 5.921, 13.394], [-3.138, 6.692, 13.161], [1.04, 6.667, 13.128], [-6.087, 3.969, 13.144], [-2.024, 3.903, 13.052], [2.08, 3.924, 13.123], [-0.009, 9.431, 13.133], [-0.919, 1.195, 13.098], [-4.083, 9.408, 13.096], [-4.093, 7.859, 11.498], [0.035, 7.845, 11.525], [-7.161, 5.117, 11.503], [-3.041, 5.128, 11.501], [1.052, 5.112, 11.514], [-6.088, 2.392, 11.517], [-1.983, 2.353, 11.491], [4.113, 7.836, 11.491], [-5.095, 5.904, 11.176], [-0.987, 5.899, 11.197], [-8.148, 3.16, 11.192], [-4.04, 3.164, 11.174], [0.078, 3.166, 11.169], [-2.014, 8.634, 11.177], [2.091, 8.629, 11.191], [3.115, 5.9, 11.2], [-6.094, 7.086, 9.596], [-1.985, 7.084, 9.595], [0.107, 1.603, 9.59], [-5.05, 4.349, 9.591], [-0.94, 4.349, 9.593], [-3.029, 9.821, 9.594], [-4.003, 1.603, 9.592], [2.124, 7.082, 9.6], [-4.038, 7.867, 9.279], [0.07, 7.867, 9.279], [-7.102, 5.13, 9.279], [-2.993, 5.13, 9.279], [1.115, 5.13, 9.279], [-6.057, 2.392, 9.279], [-1.948, 2.392, 9.279], [4.179, 7.867, 9.279], [-3.987, 6.318, 7.664], [0.121, 6.318, 7.664], [-7.051, 3.58, 7.664], [-2.942, 3.58, 7.664], [1.166, 3.58, 7.664], [-0.923, 9.055, 7.664], [-1.898, 0.843, 7.664], [-5.032, 9.055, 7.664], [-6.052, 7.097, 7.373], [-1.943, 7.097, 7.373], [0.146, 1.623, 7.373], [-5.007, 4.36, 7.373], [-0.899, 4.36, 7.373], [-2.988, 9.835, 7.373], [-3.962, 1.623, 7.373], [2.165, 7.097, 7.373], [-5.966, 5.562, 5.837], [-1.858, 5.562, 5.837], [-9.03, 2.825, 5.837], [-4.921, 2.825, 5.837], [-0.813, 2.825, 5.837], [-2.902, 8.299, 5.837], [1.206, 8.299, 5.837], [2.251, 5.562, 5.837], [-3.967, 6.325, 5.5], [0.141, 6.325, 5.5], [-7.031, 3.588, 5.5], [-2.922, 3.588, 5.5], [1.186, 3.588, 5.5], [-0.903, 9.062, 5.5], [-1.878, 0.85, 5.5], [-5.012, 9.062, 5.5], [-8.01, 12.138, 15.562], [-7.555, 14.692, 15.304], [-6.486, 17.134, 15.605], [-6.241, 10.304, 14.998], [-5.474, 13.001, 15.623], [-4.468, 15.448, 15.03], [-9.051, 9.748, 15.674], [-3.547, 10.946, 15.437], [-2.692, 13.39, 15.512], [-1.845, 16.078, 15.553], [-10.93, 11.546, 15.214], [-0.894, 11.249, 15.646], [-0.04, 14.007, 15.34], [-4.31, 8.28, 15.596], [-7.7, 10.645, 17.663], [-6.991, 13.226, 17.693], [-6.152, 15.695, 17.609], [-5.794, 8.772, 17.694], [-5.044, 11.278, 17.59], [-4.207, 13.849, 17.657], [-3.455, 16.321, 17.648], [-3.073, 9.337, 17.607], [-2.337, 11.886, 17.684], [-1.49, 14.418, 17.6], [-10.487, 10.112, 17.727], [-9.631, 12.595, 17.678], [-8.884, 15.194, 17.624], [1.2, 14.964, 17.654], [-8.138, 12.195, 19.935], [-7.347, 14.737, 19.935], [-6.557, 17.279, 19.935], [-6.218, 10.24, 19.935], [-5.427, 12.782, 19.935], [-4.637, 15.323, 19.935], [-8.929, 9.653, 19.935], [-3.507, 10.826, 19.935], [-2.717, 13.368, 19.935], [-1.926, 15.91, 19.935], [-10.849, 11.609, 19.935], [-0.797, 11.413, 19.935], [-0.006, 13.955, 19.935], [-4.298, 8.285, 19.935], [-7.762, 10.696, 22.16], [-6.971, 13.238, 22.16], [-6.18, 15.78, 22.16], [-5.842, 8.741, 22.16], [-5.051, 11.283, 22.16], [-4.26, 13.824, 22.16], [-3.47, 16.366, 22.16], [-3.131, 9.328, 22.16], [-2.34, 11.869, 22.16], [-1.55, 14.411, 22.16], [-10.472, 10.11, 22.16], [-9.682, 12.651, 22.16], [-8.891, 15.193, 22.16], [1.161, 14.998, 22.16]]}, "run_times": ["search of a film's placings with PET-MAD (136 atoms): 85 s on 16 vCPUs (Intel Xeon).", "r²SCAN+rVV10 relaxation of a slab, 5 runs (56 to 136 atoms): 37 to 837 s each on 16 vCPUs (AMD EPYC, Intel Xeon)."]}